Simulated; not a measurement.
{"formula": "Mg3Ag2In3", "space_group": "R32", "property": "orbital make-up of the electronic states", "method": {"name": "r²SCAN, with Löwdin's projections of the states", "program": "our DFT code", "known_error": "In our tests on 61 crystals, our DFT code and VASP agreed within 0.05 eV on a centre and 1 point on a share nine times in ten, but another choice of orbitals often changes a share by 10 to 60% of itself, and typically moves a centre by 0.1 eV, or by 0.3 for an early metal's d and 0.7 for a metal's p."}, "notes": ["Our DFT code projects the states on free atoms' orbitals, made orthogonal by Löwdin's method, and our own script averages over energy, so counts and shares are approximate.", "A shell's centre is the mean energy of the middle 80% of its filled states, over all its element's atoms, and its marks are the means around their 10% and 90% points. Its count includes its share of the bonds, so a formally empty shell has one too.", "Energies are from the Fermi level, and states are counted down to −12 eV, or −17 for In 5s and In 5p. A shell may have gaps between its marks, so its centre is a mean and needn't be a level. Weight in a distant band can pull a mark far out, and the centre too.", "Densities of states are of both spins, and are converged to about 5%, except beside narrow peaks and in dips. Those at the Fermi level are averaged over about 0.1 eV, so beside a steep edge they take in its tail.", "The rest of the states lies in shells that aren't named, such as most elements' outer s, or in no orbital, as between the atoms. Most metals' empty p shells aren't projected on, so their neighbours' counts and shares take in part of that weight.", "These states are calculated without spin–orbit coupling, which would split In 5p."], "values": {"filled_shells": {"Ag 4d": {"electrons_per_atom": 9.8, "centre_eV": -5.43, "lower_mark_eV": -5.9, "upper_mark_eV": -4.7}, "In 5s": {"electrons_per_atom": 1.5, "centre_eV": -5.66, "lower_mark_eV": -8.4, "upper_mark_eV": -1.6}, "In 5p": {"electrons_per_atom": 2.9, "centre_eV": -3.06, "lower_mark_eV": -6.6, "upper_mark_eV": -0.8}}, "states_at_the_fermi_level_per_eV_per_atom": 0.37, "mean_states_per_eV_per_atom_in_ranges_from_the_fermi_level": {"−1.5 to 0 eV": 0.3, "−0.3 to 0 eV": 0.27, "0 to 0.3 eV": 0.39, "0 to 1.5 eV": 0.33}, "shares_at_the_fermi_level_percent": {"In 5p": 53, "In 5s": 13, "Ag 4d": 4, "the rest": 31}, "states_at_the_fermi_level_per_eV_per_atom_of_its_element": {"Ag 4d": 0.056, "In 5s": 0.13, "In 5p": 0.53}}, "structure": {"cell": {"a": 7.856, "c": 9.531}, "sites": [["Mg", "9d", 0.2803, 0, 0], ["Ag", "6c", 0, 0, 0.2389], ["In", "9e", 0.7214, 0, 0.5]], "relaxed_in": "r²SCAN", "starting_structure": "a calculated one from the Alexandria database"}, "ground_state": {"method": "r²SCAN", "program": "our DFT code", "energy_above_hull_meV_per_atom": 53, "magnetic_order": "none"}, "notes_on_the_results": {"notes": ["Within 1.5 eV of the Fermi level the density of states, per eV and atom and averaged over about 0.1 eV, is highest (0.45) at −1.45 eV. Within 1.5 eV of the Fermi level it is lowest (0.15) at −0.50 eV."]}, "run_times": {"this_property": ["Our DFT code, r²SCAN single point with density of states (8 atoms, 7×7×7 k-mesh, 12×12×12 k-mesh for the density of states): 22 s on 16 vCPUs (AMD EPYC)."]}}